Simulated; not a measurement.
{"formula": "K8At5Br3", "space_group": "R-3m", "property": "point defect", "of": {"defect": "interstitial K"}, "method": {"name": "HSE06 supercell at one k-point, with the atoms held where r²SCAN+rVV10 left them after a search in PBEsol, and corrected for its size", "program": "VASP 6.6.1, with our DFT code for the band gap and the permittivities, and pydefect 0.10.1 for the correction", "known_error": "This sort of defect wasn't checked systematically, but donors' levels deeper than 0.1 eV were 0.3 eV from measured ones on average, and anion vacancies' 0.5 eV."}, "notes": ["Charges from +1 to −1 were calculated, in a supercell of 48 atoms whose images lie 9.8 Å apart. There, at one mean-value k-point, away from Γ, VASP relaxed seven defect structures with PBEsol, and then, with r²SCAN+rVV10, the best at each charge that the defect held. A relaxation stops, often at its first step in the second functional, once it is predicted to gain under 4 meV more in the first or 8 meV in the second, and that gain is counted. One that runs out of steps may have up to 50 meV left. The size correction (after Kumagai and Oba) uses a static permittivity of 5.1.", "Only its likeliest places were calculated, so a lower one may have been missed. Only the nearest neighbours are listed, so longer bonds may be left out.", "The remaining notes are on the crystal's structure and ground state.", "Nearly all the compounds of At from which the hull is built are copies of like elements' compounds, so a missing competing phase is likelier than usual.", "Spin–orbit coupling, left out unless a result names it, is strong in At. In our r²SCAN tests it raised four astatides' formation energies by 0.2 eV per At atom, lowered KAtF₄'s by as much, and narrowed the astatides' gaps by up to 0.9 eV.", "The gap in r²SCAN+rVV10 is typically 20 to 30% too narrow, by our tests.", "With spin–orbit coupling a gap in r²SCAN+rVV10 is usually too narrow, so it needn't be nearer the real one than the gap without."], "caution": "Some of these results are doubtful; see the notes after them.", "structure": {"cell": {"a": 9.811, "c": 24.129}, "sites": [["K", "6c", 0, 0, 0.2579], ["K", "18h", 0.1609, 0.8391, 0.5891], ["At", "3a", 0, 0, 0], ["At", "3b", 0, 0, 0.5], ["At", "9d", 0.5, 0, 0.5], ["Br", "9e", 0.5, 0, 0]], "relaxed_in": "r²SCAN+rVV10", "starting_structure": "a guess, made by putting other elements into another crystal's structure, with its cell estimated from like compounds, by learned potentials and a fit to DFT's volumes"}, "values": {"host_band_gap_eV": 4.01, "stable_charges": [1, 0], "further_charges_may_be_stable": true, "transition_levels": [{"charges": "+1/0", "above_valence_band_eV": null, "below_conduction_band_eV": null}]}, "ground_state": {"method": "r²SCAN+rVV10", "program": "our DFT code", "energy_above_hull_meV_per_atom": 15, "magnetic_order": "none"}, "notes_on_the_results": {"notes": ["VASP then ran HSE06 on two of the defect's structures and on the perfect cell, with the atoms held. Those are the states that were stable in r²SCAN or might become so, and the hybrid hasn't tested any other charge. The valence-band top is the perfect cell's highest level, moved by r²SCAN's step from its k-point to the true top, and the gap of 4.0 eV is HSE06's by our DFT code. These values leave out spin–orbit coupling, which narrows the ground state's gap by 0.81 eV.", "As the Fermi level rises through the gap, the defect's charge goes from +1 to 0. (+1/0) isn't settled: at a charge of 0, the search for a trapped electron found only one that has at most a quarter of its orbital on any one atom, and whose depth this method can't give. It isn't known whether the defect can turn negative.", "Counting from the valence-band top, the study from r²SCAN+rVV10's energies, in the same gap, has (+1/0) not settled.", "At a charge of +1, it has 4 At at 3.22 to 3.36 Å and 4 K at 3.48 to 3.56 Å.", "These further numbers aren't settled. By HSE06's own states, at +1 and 0, (+1/0) lies 0.12 eV inside the conduction band.", "HSE06 often makes so wide a gap too narrow, by a few tenths of an eV or, in the widest, by over 2 eV, so levels may lie further from one edge or both than is given, and one just inside the true gap may be missed."]}, "run_times": {"this_property": ["Our DFT code, r²SCAN single point, 2 runs (16 atoms): 23 s (16 k-points) and 52 s (4×4×4 k-mesh) on 4 vCPUs (Intel Xeon).", "Our DFT code, r²SCAN single point with band energies (16 atoms, 16 k-points, bands at 26 k-points): 18 s on 16 vCPUs (Intel Xeon).", "Our DFT code, r²SCAN single point with band energies, 2 runs (16 atoms): 22 s (16 k-points, bands at 3 k-points) and 43 s (3×3×3 k-mesh, bands at 4 k-points) on 4 vCPUs (Intel Xeon).", "Our DFT code, HSE06 single point (16 atoms, 2×2×2 k-mesh): 39 s on 16 vCPUs (AMD EPYC).", "Our DFT code, r²SCAN DFPT Γ-point phonons, permittivity and Born charges with their ground state (16 atoms, 16 k-points, 144-point k-mesh for the field's response in a reduced basis): 12 min on 16 vCPUs (Intel Xeon).", "pydefect, finite-size charge corrections, 12 runs: 2 to 3 s each on 4 vCPUs, summing to 27 s.", "Its runs, timed or not, include those on the perfect crystal, and the semilocal search for the defect's structures."]}}